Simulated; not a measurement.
{"formula": "AgCoAsO4", "space_group": "I-4", "property": "relaxed structure and formation energy", "method": {"name": "r²SCAN+U (U = 2.3 eV on Co)", "program": "dft", "known_error": "On oxides and halides with a U in our tests, it missed measured formation enthalpies by 0.03 eV per atom and volumes by 1% on average. Its competing phases and elements may have used any of our builds. Put on one zero, their energies agreed within 0.13 meV per atom in nine of ten, but about one magnetic run in fifty ended in another state."}, "notes": ["A learned potential took the relaxation's first steps, and DFT finished it. No distortion of lower symmetry was looked for, except any that an order of spins or orbitals brings, so the crystal may be unstable against one.", "The hull is built from a list of measured and predicted phases of these elements, in the same method. Most of those were relaxed by a learned potential and then loosely by DFT, which in a few left the potential's cell as it was.", "The energies of the metals with a U, and of O₂, F₂ and Cl₂, each have a shift that is fitted to measured formation enthalpies.", "The formation energy is relative to fcc Ag, Co's fitted energy, black As (not its usual form) and O₂'s fitted energy.", "Our list of phases has no other structure of this formula, so none was compared.", "In our tests on oxides, the gap in r²SCAN with a U missed measured ones by 0.5 eV on average, and was about as often too wide as too narrow.", "r²SCAN+U can choose the wrong magnetic order, or give one to a crystal that really has none."], "caution": "Some of these results are doubtful; see the notes after them.", "values": {"formation_energy_eV_per_atom": -1.177, "energy_above_hull_meV_per_atom": 29, "band_gap_eV": 1.63, "gap_is_direct": false, "least_direct_gap_eV": 2.01, "density_g_per_cm3": 4.73, "volume_Å3_per_atom": 15.35, "magnetic_order": "ferromagnetic", "kind_of_order_is_decided_in_this_method": false, "net_moment_μB_per_formula_unit": 3.0, "dimensions_of_bonding": 3, "is_polar": false, "nearest_neighbours_Å": {"As–O": 1.69, "Co–O": 1.97, "Ag–O": 2.38}, "neighbours": {"Ag": "4 O at 2.38 Å [AgO₄, with angles of 99 and 133°]", "Co": "4 O at 1.97 Å [CoO₄ tetrahedron, angles 103 to 122°]", "As": "4 O at 1.69 Å [AsO₄ tetrahedron]", "O": "1 As at 1.69 Å, 1 Co at 1.97 Å (As–O–Co 126°) and 1 Ag at 2.38 Å"}, "shortest_distances_of_other_pairs_Å": {"Ag–Co": 3.77}, "lowest_mixture_of_other_formulas": [{"formula": "Co3(AsO4)2", "space_group": "P2_1/c", "share_of_atoms": 0.619, "formation_energy_eV_per_atom": -1.437, "structure_is_from": "the Materials Project"}, {"formula": "Ag3AsO4", "space_group": "C2/c", "share_of_atoms": 0.381, "formation_energy_eV_per_atom": -0.831, "structure_is_by_analogy": true}], "energy_above_that_mixture_meV_per_atom": 29}, "structure": {"cell": {"a": 5.338, "c": 7.539}, "sites": [["Ag", "2a", 0, 0, 0], ["Co", "2b", 0, 0, 0.5], ["As", "2c", 0, 0.5, 0.25], ["O", "8g", 0.1535, 0.2845, 0.3741]], "relaxed_in": "r²SCAN+U (U = 2.3 eV on Co)", "before_relaxation": {"source": "a calculated one from the Alexandria database", "space_group": "I-4", "cell": {"a": 5.472, "c": 7.392}, "sites": [["Ag", "2a", 0, 0, 0], ["Co", "2b", 0, 0, 0.5], ["As", "2c", 0, 0.5, 0.25], ["O", "8g", 0.1525, 0.2839, 0.3781]]}}, "notes_on_the_results": {"notes": ["The lowest orders that were compared lie within 1 meV per magnetic atom of each other, so in this method the crystal would order only below about 10 K, if at all, unless other pairs of spins couple more strongly.", "Through its 4 O, Ag shares corners with 4 Co and 4 As. Through its 4 O, Co shares corners with 4 Ag and 4 As. Through its 4 O, As shares corners with 4 Ag and 4 Co.", "The magnetic order is undecided, since the lowest states are too close to rank with confidence.", "The gap depends on the order: in r²SCAN+U and on the same k-points, another state, with opposed spins and no net moment, has a gap that is 0.10 eV wider.", "Occupations of the d shells' natural orbitals, out of 1 for each spin, with U = 2.3 eV on Co: Co, majority 1.00 × 2, 0.99 × 3 and minority 0.99 × 2, 0.10, 0.08 × 2.", "The electrons with a U may settle in several states, and this is the lowest that a search found in this cell.", "The band gap runs from the top of the valence bands at the zone-boundary point k = (0.5, 0.5, 0.5) in the minority spin to the bottom of the conduction bands at Γ in the other. The least direct gap within one spin lies at Γ. Here k is in the reciprocal axes of the conventional cell."]}, "run_times": {"relaxation_and_ground_state": ["The learned potential PET-OMat, first guess at the structure, which DFT may not use (7 atoms): 11 s on 4 vCPUs (Intel Xeon).", "r²SCAN+U single point, 13 runs (spin-polarised): from 7 s (7 atoms, 4×4×4 k-mesh, light settings) to 26 s (7 atoms, 8×8×8 k-mesh) on 4 vCPUs (AMD EPYC), summing to 2.9 min.", "r²SCAN+U single point, 2 runs (14 atoms, spin-polarised): 8 s (64 k-points, light settings) and 37 s (256 k-points) on 16 vCPUs (AMD EPYC).", "r²SCAN+U search for the lowest filling of the orbitals, 2 runs (7 atoms, 3×3×3 k-mesh, spin-polarised, light settings): 5 to 15 s each on 4 vCPUs (AMD EPYC).", "r²SCAN+U relaxation (7 atoms, 75 k-points, spin-polarised, 6 steps): 18 s on 4 vCPUs (AMD EPYC).", "r²SCAN+U single point (7 atoms, 75 k-points, light settings): 9 s on 4 vCPUs (AMD EPYC).", "r²SCAN+U single point with band energies (7 atoms, 8×8×8 k-mesh, bands at 78 k-points, spin-polarised): 8 s on 16 vCPUs (AMD EPYC).", "r²SCAN+U single point with band energies (7 atoms, 8×8×8 k-mesh, bands at 7 k-points, spin-polarised): 23 s on 4 vCPUs (AMD EPYC).", "Together these used 31 vCPU-minutes."]}}